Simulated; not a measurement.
{"material": "amorphous In₁₀Ge₅S₈₅", "family": "infrared chalcogenide glasses", "design": {"base": "S", "second": "Ge", "second_percent": 5, "third": "In", "third_percent": 10, "fourth": null, "fourth_percent": 0}, "nominal_atomic_percent": {"Ge": 5.0, "In": 10.0, "S": 85.0}, "method": "One cell of this glass. A learned potential (a NEP) made a melt of about 100 atoms at 1400 K. The DFT code then cooled it on r²SCAN+rVV10's own forces, from 1200 to 300 K at 14 K/ps under 0.3 GPa, at Γ, with large-core PAW datasets, a cutoff of 300 eV, a smearing of 0.15 eV, steps of 7 fs and a loose convergence of the electrons. It then relaxed the atoms and the volume at 0 K, with its usual datasets. One cell's values scatter about the glass's. The load was chosen to bring six trial glasses near their measured densities when a learned potential cooled them. So fast a quench leaves more disorder than a real glass has, and the composition may really crystallise or unmix. The DFT code calculated the cells in r²SCAN+rVV10 at Γ, without spin. A cell counts as relaxed if no force is over 0.15 eV/Å. A learned potential proposes how the ions follow a strain or a field, and directions in which it slides are pinned. That can leave one cell's modulus a fifth too high. The moduli are Voigt's averages, an upper bound. Neighbours are counted within 0.4 Å of the sum of their covalent radii but not across four-membered rings, and their means are over the atoms. The mean bond length averages each kind of bond's median. The formation energy is from the elements' crystals, in the same build and at the same cutoff but on their own k-meshes, with no correction. The electrons' responses are plain r²SCAN's. ε∞ and the Born charges are by perturbation theory, on a shifted 2×2×2 mesh. The spectrum is the DFT code's, of independent electrons on a 2×2×2 mesh, with the empty bands raised by HSE06's shift. Tauc's line is fitted where α is 100,000 to 400,000 per cm. The index is at 1550 nm, from that spectrum alone. The index leaves out the defects' absorption, below the Tauc gap or under 0.25 eV in r²SCAN. From that cut up to the foot of the range of Tauc's fit, or to 0.2 eV above the cut if that is higher, ε₂ is capped by a curve of Tauc's form, (1 − cut/E)², which is scaled to meet the spectrum there, so that ε₂ falls to zero with no step. That shape is a choice. The cut, and the share of ε₂ that the cap keeps, are the whole glass's. A nearly gapless cell's index can be a fifth from the others'. In plain r²SCAN this cell's gap is 1.82 eV at Γ, but 1.74 eV on the spectrum's mesh, so a gap at Γ overstates its band gap.", "check_against_measurements": "None of these values has been checked against measurements.", "atoms_in_the_cell": {"Ge": 5, "In": 10, "S": 85}, "density_g_per_cm3": 2.561, "youngs_modulus_gpa": null, "mean_coordination": 2.44, "mean_bond_length_angstrom": 2.239, "formation_energy_ev_per_atom": -0.139, "static_dielectric_constant": 6.381, "refractive_index": 2.128, "tauc_gap_ev": 2.233, "bulk_modulus_gpa": null, "shear_modulus_gpa": null, "electronic_dielectric_constant": 4.679, "hse06_gap_between_levels_at_gamma_ev": 2.5, "failures": [], "structure_relaxed_by_dft": {"cubic_cell_side_angstrom": 14.004, "positions_angstrom": {"Ge": [[5.948, 1.724, 2.407], [3.853, 0.432, 3.924], [9.337, 5.591, 9.383], [0.932, 13.02, 13.655], [2.845, 12.331, 10.783]], "In": [[1.562, 7.881, 10.674], [13.444, 13.536, 10.944], [10.162, 2.39, 3.786], [9.315, 7.496, 12.285], [11.163, 6.008, 2.645], [8.685, 3.979, 0.325], [12.993, 9.466, 12.701], [1.262, 7.615, 0.407], [13.524, 10.989, 2.297], [11.575, 8.478, 9.69]], "S": [[2.064, 6.007, 6.751], [3.194, 4.904, 3.952], [9.154, 3.571, 8.408], [10.396, 7.028, 8.116], [6.22, 6.352, 6.257], [12.072, 10.549, 8.452], [4.038, 0.785, 1.721], [12.975, 11.988, 13.0], [13.156, 7.36, 11.24], [10.512, 9.566, 11.747], [13.038, 8.851, 1.145], [13.747, 3.203, 8.532], [8.372, 6.747, 0.46], [6.252, 6.98, 4.307], [13.529, 1.213, 8.079], [13.594, 3.662, 4.868], [4.278, 10.633, 10.304], [1.094, 8.679, 8.397], [9.306, 12.424, 13.656], [11.707, 9.785, 4.792], [1.67, 9.317, 12.694], [4.02, 10.284, 8.292], [5.101, 11.699, 7.245], [7.098, 3.962, 12.406], [0.956, 11.95, 9.769], [3.08, 5.834, 13.199], [7.899, 10.672, 2.772], [6.136, 11.536, 3.143], [11.796, 6.502, 4.961], [5.935, 3.998, 2.319], [8.8, 10.15, 7.837], [7.347, 7.997, 10.504], [3.014, 3.418, 8.684], [7.828, 1.262, 1.222], [7.137, 6.243, 9.514], [2.421, 7.586, 2.574], [11.886, 4.543, 5.612], [0.928, 9.799, 4.299], [9.053, 0.477, 2.666], [13.339, 5.801, 13.995], [5.535, 0.962, 12.645], [3.391, 5.385, 8.202], [5.323, 9.509, 13.469], [4.598, 10.091, 2.683], [12.949, 2.258, 3.431], [8.187, 7.578, 3.929], [10.925, 2.208, 12.064], [5.339, 3.007, 12.835], [9.253, 1.094, 11.647], [5.984, 0.873, 4.474], [2.951, 12.31, 13.024], [3.27, 6.135, 11.183], [10.221, 11.456, 8.571], [7.413, 9.8, 9.253], [0.519, 0.938, 12.686], [10.208, 7.649, 1.063], [3.094, 12.491, 4.728], [5.56, 0.368, 10.68], [0.463, 6.818, 7.746], [11.536, 11.497, 3.664], [3.653, 13.037, 6.673], [13.507, 10.009, 5.785], [7.166, 10.116, 12.958], [3.668, 3.415, 5.238], [9.701, 13.09, 11.718], [8.392, 9.539, 4.456], [11.986, 0.478, 9.243], [1.325, 3.372, 9.846], [11.038, 1.092, 5.713], [1.006, 12.888, 1.855], [0.146, 4.391, 12.716], [3.63, 0.282, 9.97], [2.008, 4.042, 13.452], [9.198, 4.428, 2.858], [3.947, 4.37, 2.08], [5.422, 8.756, 1.441], [10.125, 5.356, 11.416], [0.846, 7.713, 3.844], [13.384, 5.056, 1.916], [2.418, 1.806, 4.987], [6.7, 4.343, 6.244], [8.748, 4.158, 6.466], [10.885, 2.85, 0.02], [12.568, 0.503, 4.469], [7.32, 12.104, 13.739]]}}, "notes_on_the_results": {"why_null": "Values of youngs_modulus_gpa, bulk_modulus_gpa and shear_modulus_gpa that aren't known to be sound are left out."}, "run_times": ["melt and quench on a learned NEP in LAMMPS, and an anneal on PET-MAD-S 1.6, of which only 4 hot melts are used here, 6 runs (100 atoms): 1,281 to 1,359 s each on 4 vCPUs (AMD EPYC).", "r²SCAN+rVV10 dynamics in the DFT code, for one of a quench's four stages, 16 runs (100 atoms): 278 to 492 s each on one H100.", "r²SCAN+rVV10 relaxation, 4 runs (100 atoms): 42 to 96 s each on 8 vCPUs (AMD EPYC).", "r²SCAN optical spectrum and HSE06 levels in the DFT code, 4 runs (100 atoms): 53 to 77 s each on 16 vCPUs (AMD EPYC).", "r²SCAN+rVV10 elastic constants in the DFT code, with the ions' moves proposed by the learned potential PET-MAD-S 1.6, 4 runs (100 atoms): 264 to 420 s each on 16 vCPUs (Intel Xeon).", "r²SCAN response to a field in the DFT code, 3 runs (100 atoms): 14 to 17 s each on one H100.", "r²SCAN+rVV10 force constants in the DFT code, along moves proposed by the learned potential PET-MAD-S 1.6, 3 runs (100 atoms): 119 to 177 s each on 16 vCPUs (AMD EPYC)."]}